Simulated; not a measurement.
{"formula": "TaRh6Ga5", "space_group": "Cmmm", "property": "orbital make-up of the electronic states", "method": {"name": "r²SCAN, with Löwdin's projections of the states", "program": "our DFT code", "known_error": "In our tests on 61 crystals, our DFT code and VASP agreed within 0.05 eV on a centre and 1 point on a share nine times in ten, but another choice of orbitals often changes a share by 10 to 60% of itself, and typically moves a centre by 0.1 eV, or by 0.3 for an early metal's d and 0.7 for a metal's p."}, "notes": ["Our DFT code projects the states on free atoms' orbitals, made orthogonal by Löwdin's method, and our own script averages over energy, so counts and shares are approximate.", "A shell's centre is the mean energy of the middle 80% of its filled states, over all its element's atoms, and its marks are the means around their 10% and 90% points. Its count includes its share of the bonds, so a formally empty shell has one too.", "Energies are from the Fermi level, and states are counted down to −12 eV, or −17 for Ta 5d, Ga 4s and Ga 4p. A shell may have gaps between its marks, so its centre is a mean and needn't be a level. Weight in a distant band can pull a mark far out, and the centre too.", "Densities of states are of both spins, and are converged to about 5%, except beside narrow peaks and in dips. Those at the Fermi level are averaged over about 0.1 eV, so beside a steep edge they take in its tail.", "The rest of the states lies in shells that aren't named, such as most elements' outer s, or in no orbital, as between the atoms. Most metals' empty p shells aren't projected on, so their neighbours' counts and shares take in part of that weight.", "These states are calculated without spin–orbit coupling, which would split Ta 5d."], "values": {"filled_shells": {"Ta 5d": {"electrons_per_atom": 3.7, "centre_eV": -4.1, "lower_mark_eV": -6.7, "upper_mark_eV": -1.4}, "Rh 4d": {"electrons_per_atom": 8.4, "centre_eV": -3.28, "lower_mark_eV": -5.6, "upper_mark_eV": -1.5}, "Ga 4s": {"electrons_per_atom": 1.0, "centre_eV": -8.17, "lower_mark_eV": -10.2, "upper_mark_eV": -4.2}, "Ga 4p": {"electrons_per_atom": 2.1, "centre_eV": -4.68, "lower_mark_eV": -8.5, "upper_mark_eV": -1.6}}, "states_at_the_fermi_level_per_eV_per_atom": 0.31, "mean_states_per_eV_per_atom_in_ranges_from_the_fermi_level": {"−1.5 to 0 eV": 0.35, "−0.3 to 0 eV": 0.29, "0 to 0.3 eV": 0.35, "0 to 1.5 eV": 0.53}, "shares_at_the_fermi_level_percent": {"Rh 4d": 57, "Ga 4p": 21, "Ta 5d": 11, "Ga 4s": 4, "the rest": 7}, "states_at_the_fermi_level_per_eV_per_atom_of_its_element": {"Ta 5d": 0.41, "Rh 4d": 0.35, "Ga 4s": 0.029, "Ga 4p": 0.15}}, "structure": {"cell": {"a": 4.139, "b": 12.313, "c": 6.591}, "sites": [["Ta", "2a", 0, 0, 0], ["Rh", "4l", 0, 0.5, 0.2552], ["Rh", "8n", 0, 0.1679, 0.2516], ["Ga", "2d", 0, 0, 0.5], ["Ga", "4i", 0, 0.3332, 0], ["Ga", "4j", 0, 0.3357, 0.5]], "relaxed_in": "r²SCAN", "starting_structure": "a calculated one from the Alexandria database"}, "ground_state": {"method": "r²SCAN", "program": "our DFT code", "energy_above_hull_meV_per_atom": 24, "magnetic_order": "none"}, "notes_on_the_results": {"notes": ["Within 1.5 eV of the Fermi level the density of states, per eV and atom and averaged over about 0.1 eV, is highest (0.79) at +0.70 eV. Within 1.5 eV of the Fermi level it is lowest (0.26) at −0.35 eV."]}, "run_times": {"this_property": ["Our DFT code, r²SCAN single point with density of states (12 atoms, 486 k-points, 2,890-point k-mesh for the density of states): 47 s on 16 vCPUs (AMD EPYC)."]}}